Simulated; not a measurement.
{"material": "WP₂ on ZnO(000-1)", "family": "contacts to zinc oxide and gallium oxide", "design": {"semiconductor": "ZnO", "face": "(000-1)", "contact": "WP2"}, "name": "WP₂ on ZnO(000-1)", "semiconductor": "ZnO", "semiconductor_face": "(000-1)", "contact": "WP2", "contact_structure": "relaxed from COD 1537273", "contact_space_group": "Cmc2_1", "spin": "none, so any magnetic order is left out", "terminating_element": null, "segregated_element": null, "method": "Periodic cells of alternating semiconductor and contact, each with two interfaces and its own orientation of the contact, which takes the strain. The learned potential PET-MAD chose each cell's endings and arrangement. Our DFT code then relaxed all but the semiconductor's middle in r²SCAN (PAW, 480 eV). A barrier joins r²SCAN's Fermi level to the bulk's HSE06 band edges through the electrostatic potential in that middle, with spin–orbit coupling in the valence edge. It is the named face's, and the interface energy is the mean of that face's and the opposite one's. The interface energy is against the bulk semiconductor and the strained contact, whose strain energy is the learned potential's, at the chemical potentials given, which are in the middle of any range that is left free, and against the pure element for any added atoms. That with no reservoir has each cell at the potentials that favour it least, of those that the two crystals allow. A relaxation has settled once its forces are under 0.12 eV/Å and the next step promises under 0.03 eV, or once they are under 0.35 eV/Å and two steps have gained under 0.03 eV.", "check_against_measurements": {"summary": "This method failed its comparison with measurements on such contacts. Against published electron barriers of 28 contacts on ZnO and β-Ga₂O₃, it was 0.57 eV off (root mean square), and 0.28 eV too low on average. The difference between two contacts was 0.75 eV off, which is worse than the 0.25 eV of predicting none, as it makes barriers vary with the metal far more than measured ones do. Compounds and interface energies are unchecked. That comparison came before the search was made to favour stoichiometric faces, and a rerun of most of its cases was still worse than predicting none. The calculated gaps of ZnO and β-Ga₂O₃ are only 2.50 and 4.19 eV, against a measured 3.35 (as quoted in Allen's thesis, University of Canterbury, 2008) and 4.88 (as quoted by Mock et al., Physical Review B 96, 245205, 2017), so hole barriers are probably too low. So these values are this method's, and aren't known to be a real contact's.", "properties": {}}, "notes": ["on this polar face the barrier is rough, as the potential's slope in the semiconductor's middle is followed in a straight line to the face", "every interface is clean and at 0 K; the search lets the outer 3 to 4 Å of each crystal mix, which for a reactive metal can take up most or all of the contact, as that may be only 11 Å thick", "the search is short and can miss the lowest arrangement, and the barriers have no image lowering or band bending", "the k-mesh is shifted to leave out the zone's centre, so states at a band's very edge aren't sampled; a negative barrier means that the Fermi level lies in the band, and its size is rough", "VASP supplied the band edges' small steps from the k-mesh to the true extrema, and the spin–orbit shift", "in choosing the cells, any more or less O than a stoichiometric face has was priced at whichever end of the semiconductor's range of chemical potentials favours it least", "the search could add or remove outer atoms, so the element that meets the contact needn't be the one that usually ends this face"], "caution": "Some of these results are doubtful; see the notes after them.", "electron_barrier_eV": 0.27, "hole_barrier_eV": 2.23, "hse06_band_gap_eV": 2.5, "interface_energy_J_per_m2": 1.55, "interface_energy_with_no_reservoir_J_per_m2": 1.78, "values_are": "means over the cells", "cells_without_a_result": 0, "barrier_standard_error_eV": 0.46, "barrier_standard_error_is": "from these cells' scatter", "chemical_potentials_against_the_elements_eV": {"Zn": -1.64, "O": -1.64, "W": -0.61, "P": -0.3}, "cells": [{"contact_face": "(001)", "contact_strains_percent": [1.8, 0.4], "area_angstrom2": 72.7, "formula": "O72P51W24Zn71", "electron_barrier_eV": -0.19, "hole_barrier_eV": 2.69, "interface_energy_J_per_m2": 1.6, "rough_electron_barrier_at_the_opposite_face_eV": 0.0, "k_mesh": [4, 2, 1], "largest_force_eV_per_angstrom": 0.29, "relaxation_settled": true, "thickest_mixed_layer_angstrom": 0.0, "contact_atoms": 75, "contact_atoms_over_3.6_angstrom_from_the_semiconductors": 56, "structure_from_the_learned_potential": {"lattice_angstrom": [[6.478, 0.0, 0.0], [0.0, 11.219, 0.0], [-3.163, 0.992, 39.608]], "species": ["P", "P", "P", "P", "W", "W", "W", "W", "P", "P", "P", "P", "P", "P", "P", "Zn", "Zn", "Zn", "Zn", "Zn", "Zn", "Zn", "O", "O", "O", "Zn", "O", "O", "O", "O", "O", "Zn", "Zn", "Zn", "Zn", "Zn", "Zn", "Zn", "Zn", "O", "O", "O", "O", "O", "O", "O", "O", "Zn", "Zn", "Zn", "Zn", "Zn", "Zn", "Zn", "Zn", "O", "O", "O", "O", "O", "O", "O", "O", "Zn", "Zn", "Zn", "Zn", "Zn", "Zn", "Zn", "Zn", "O", "O", "O", "O", "O", "O", "O", "O", "Zn", "Zn", "Zn", "Zn", "Zn", "Zn", "Zn", "Zn", "O", "O", "O", "O", "O", "O", "O", "O", "Zn", "Zn", "Zn", "Zn", "Zn", "Zn", "Zn", "Zn", "O", "O", "O", "O", "O", "O", "O", "O", "Zn", "Zn", "Zn", "Zn", "Zn", "Zn", "Zn", "Zn", "O", "O", "O", "O", "O", "O", "O", "O", "Zn", "Zn", "Zn", "Zn", "Zn", "Zn", "Zn", "Zn", "O", "O", "O", "O", "O", "O", "O", "O", "Zn", "Zn", "Zn", "Zn", "Zn", "Zn", "Zn", "O", "O", "O", "O", "O", "O", "O", "O", "P", "P", "P", "P", "W", "W", "W", "W", "P", "P", "P", "P", "P", "P", "P", "P", "W", "W", "W", "W", "P", "P", "P", "P", "P", "P", "P", "P", "W", "W", "W", "W", "P", "P", "P", "P", "P", "P", "P", "P", "W", "W", "W", "W", "P", "P", "P", "P", "P", "P", "P", "P", "W", "W", "W", "W", "P", "P", "P", "P"], "cartesian_positions_angstrom": [[3.898, 0.789, -14.957], [0.645, 0.858, -14.88], [2.24, 6.396, -14.862], [5.486, 6.378, -14.845], [2.349, 2.671, -14.574], [3.854, 8.284, -14.587], [0.593, 8.252, -14.575], [5.492, 2.674, -14.472], [2.57, 4.803, -13.321], [0.592, 10.451, -13.234], [5.387, 4.811, -13.209], [3.802, 1.41, -12.944], [2.206, 8.89, -12.883], [5.419, 8.854, -12.888], [0.812, 3.414, -12.827], [3.361, 0.063, -10.872], [1.741, 8.429, -10.628], [4.959, 8.475, -10.61], [1.494, 2.832, -10.624], [3.103, 5.571, -10.947], [0.134, 11.167, -10.746], [6.289, 5.608, -10.846], [1.71, 0.949, -10.156], [3.357, 9.47, -10.059], [3.184, 3.732, -10.158], [4.824, 2.773, -10.476], [1.492, 6.504, -10.239], [4.685, 6.563, -10.203], [5.017, 0.899, -10.092], [0.139, 9.361, -9.99], [6.362, 3.817, -9.985], [3.278, 9.385, -8.075], [1.658, 0.933, -8.13], [0.051, 9.35, -8.016], [1.578, 6.531, -8.197], [4.907, 0.906, -8.076], [3.207, 3.756, -8.115], [4.802, 6.547, -8.171], [6.444, 3.78, -8.006], [4.815, 2.797, -7.527], [6.434, 5.666, -7.522], [0.054, 11.232, -7.483], [3.194, 5.618, -7.551], [4.885, 8.404, -7.521], [1.681, 8.382, -7.526], [1.598, 2.808, -7.532], [3.266, 11.248, -7.491], [-0.015, 5.632, -5.52], [1.639, 8.401, -5.524], [0.018, 0.003, -5.49], [1.614, 2.809, -5.521], [3.223, 5.616, -5.544], [4.865, 8.407, -5.52], [3.247, 0.006, -5.498], [4.842, 2.807, -5.515], [4.837, 6.543, -4.918], [6.492, 9.342, -4.926], [4.872, 0.941, -4.915], [6.468, 3.75, -4.934], [1.612, 6.54, -4.916], [3.249, 9.352, -4.92], [1.633, 0.948, -4.91], [3.229, 3.75, -4.925], [4.858, 6.545, -2.929], [6.478, 9.35, -2.929], [4.858, 0.935, -2.929], [6.478, 3.74, -2.929], [1.619, 6.545, -2.929], [3.239, 9.35, -2.929], [1.619, 0.935, -2.929], [3.239, 3.74, -2.929], [0.0, 5.61, -2.296], [1.619, 8.415, -2.296], [0.0, 0.0, -2.296], [1.619, 2.805, -2.296], [3.239, 5.61, -2.296], [4.858, 8.415, -2.296], [3.239, 0.0, -2.296], [4.858, 2.805, -2.296], [0.0, 5.61, -0.316], [1.619, 8.415, -0.316], [0.0, 0.0, -0.316], [1.619, 2.805, -0.316], [3.239, 5.61, -0.316], [4.858, 8.415, -0.316], [3.239, 0.0, -0.316], [4.858, 2.805, -0.316], [4.858, 6.545, 0.316], [6.478, 9.35, 0.316], [4.858, 0.935, 0.316], [6.478, 3.74, 0.316], [1.619, 6.545, 0.316], [3.239, 9.35, 0.316], [1.619, 0.935, 0.316], [3.239, 3.74, 0.316], [4.858, 6.545, 2.296], [6.478, 9.35, 2.296], [4.858, 0.935, 2.296], [6.478, 3.74, 2.296], [1.619, 6.545, 2.296], [3.239, 9.35, 2.296], [1.619, 0.935, 2.296], [3.239, 3.74, 2.296], [0.0, 5.61, 2.929], [1.619, 8.415, 2.929], [0.0, 0.0, 2.929], [1.619, 2.805, 2.929], [3.239, 5.61, 2.929], [4.858, 8.415, 2.929], [3.239, 0.0, 2.929], [4.858, 2.805, 2.929], [-0.037, 5.614, 4.886], [1.608, 8.42, 4.906], [0.024, 0.001, 4.884], [1.64, 2.799, 4.893], [3.219, 5.615, 4.886], [4.834, 8.406, 4.916], [3.263, -0.021, 4.892], [4.874, 2.794, 4.892], [4.83, 6.522, 5.562], [6.464, 9.364, 5.514], [4.88, 0.93, 5.56], [6.496, 3.739, 5.535], [1.591, 6.529, 5.544], [3.216, 9.354, 5.561], [1.647, 0.932, 5.548], [3.26, 3.742, 5.54], [0.05, 3.769, 7.475], [3.299, 3.788, 7.48], [1.52, 6.512, 7.486], [1.711, 0.874, 7.492], [4.934, 0.878, 7.506], [6.366, 9.368, 7.479], [4.769, 6.591, 7.543], [3.249, 9.312, 7.558], [4.838, 8.408, 8.078], [1.548, 8.407, 8.057], [1.677, 2.797, 8.083], [4.909, 2.796, 8.109], [6.377, 5.59, 8.236], [3.324, 11.213, 8.244], [0.097, 0.011, 8.239], [3.133, 5.608, 8.245], [1.185, 8.349, 9.908], [1.89, 2.698, 9.964], [5.109, 2.696, 9.997], [6.134, 5.72, 10.163], [2.952, 5.779, 10.172], [3.501, 11.147, 10.197], [0.26, 0.044, 10.201], [0.265, 3.751, 10.701], [3.476, 3.751, 10.707], [6.166, 9.42, 10.725], [2.685, 9.423, 10.765], [1.905, 0.958, 10.858], [5.099, 0.929, 10.858], [1.264, 6.6, 10.853], [4.548, 6.368, 11.067], [5.872, 8.871, 12.225], [2.632, 8.868, 12.284], [0.447, 3.241, 12.311], [3.678, 3.249, 12.314], [4.2, 7.171, 12.85], [5.36, 1.584, 12.92], [2.128, 1.58, 12.924], [0.951, 7.199, 12.928], [5.637, 10.436, 13.73], [0.655, 4.852, 13.746], [2.407, 10.444, 13.762], [3.879, 4.844, 13.778], [5.715, 7.426, 14.69], [0.573, 1.807, 14.71], [2.479, 7.435, 14.711], [3.816, 1.812, 14.714], [4.033, 9.262, 15.3], [0.78, 9.268, 15.302], [5.515, 3.66, 15.305], [2.27, 3.659, 15.308], [0.694, 0.353, 16.311], [3.937, 0.355, 16.312], [2.366, 5.969, 16.311], [5.602, 5.97, 16.304], [0.682, 3.391, 17.188], [3.924, 3.389, 17.185], [2.374, 8.995, 17.184], [5.616, 8.998, 17.186], [0.742, 7.173, 17.778], [3.987, 7.173, 17.782], [2.311, 1.562, 17.777], [5.552, 1.563, 17.78], [0.714, 4.857, 18.783], [3.956, 4.855, 18.782], [2.342, 10.463, 18.78], [5.582, 10.464, 18.783], [0.71, 1.826, 19.667], [3.949, 1.828, 19.663], [2.349, 7.437, 19.668], [5.589, 7.435, 19.674], [0.723, 9.256, 20.252], [3.963, 9.255, 20.248], [2.334, 3.644, 20.242], [5.575, 3.647, 20.256], [0.715, 0.367, 21.275], [3.955, 0.365, 21.263], [2.336, 5.974, 21.271], [5.582, 5.974, 21.284], [0.731, 3.361, 22.145], [3.959, 3.382, 22.129], [2.339, 8.966, 22.143], [5.575, 8.964, 22.147], [0.728, 7.151, 22.78], [3.95, 7.153, 22.777], [2.363, 1.564, 22.775], [5.557, 1.56, 22.775], [0.768, 4.868, 23.685], [3.954, 4.866, 23.676], [2.3, 10.494, 23.659], [5.559, 10.495, 23.667]]}, "structure_relaxed_in_r2scan": {"lattice_angstrom": [[6.478, 0.0, 0.0], [0.0, 11.219, 0.0], [-3.212, 1.003, 39.591]], "species": ["P", "P", "P", "P", "W", "W", "W", "W", "P", "P", "P", "P", "P", "P", "P", "Zn", "Zn", "Zn", "Zn", "Zn", "Zn", "Zn", "O", "O", "O", "Zn", "O", "O", "O", "O", "O", "Zn", "Zn", "Zn", "Zn", "Zn", "Zn", "Zn", "Zn", "O", "O", "O", "O", "O", "O", "O", "O", "Zn", "Zn", "Zn", "Zn", "Zn", "Zn", "Zn", "Zn", "O", "O", "O", "O", "O", "O", "O", "O", "Zn", "Zn", "Zn", "Zn", "Zn", "Zn", "Zn", "Zn", "O", "O", "O", "O", "O", "O", "O", "O", "Zn", "Zn", "Zn", "Zn", "Zn", "Zn", "Zn", "Zn", "O", "O", "O", "O", "O", "O", "O", "O", "Zn", "Zn", "Zn", "Zn", "Zn", "Zn", "Zn", "Zn", "O", "O", "O", "O", "O", "O", "O", "O", "Zn", "Zn", "Zn", "Zn", "Zn", "Zn", "Zn", "Zn", "O", "O", "O", "O", "O", "O", "O", "O", "Zn", "Zn", "Zn", "Zn", "Zn", "Zn", "Zn", "Zn", "O", "O", "O", "O", "O", "O", "O", "O", "Zn", "Zn", "Zn", "Zn", "Zn", "Zn", "Zn", "O", "O", "O", "O", "O", "O", "O", "O", "P", "P", "P", "P", "W", "W", "W", "W", "P", "P", "P", "P", "P", "P", "P", "P", "W", "W", "W", "W", "P", "P", "P", "P", "P", "P", "P", "P", "W", "W", "W", "W", "P", "P", "P", "P", "P", "P", "P", "P", "W", "W", "W", "W", "P", "P", "P", "P", "P", "P", "P", "P", "W", "W", "W", "W", "P", "P", "P", "P"], "cartesian_positions_angstrom": [[3.948, 0.816, -14.929], [0.708, 0.93, -14.839], [2.259, 6.456, -14.897], [5.536, 6.428, -14.872], [2.4, 2.734, -14.545], [3.816, 8.265, -14.574], [0.587, 8.308, -14.488], [5.519, 2.73, -14.409], [2.585, 4.901, -13.33], [0.613, 10.533, -13.288], [5.496, 4.867, -13.224], [3.797, 1.41, -12.913], [2.324, 9.199, -12.869], [5.342, 8.25, -12.784], [0.877, 3.553, -12.805], [3.341, 0.05, -10.866], [1.72, 8.45, -10.725], [4.92, 8.485, -10.555], [1.505, 2.832, -10.662], [3.114, 5.578, -10.957], [0.109, 11.143, -10.912], [6.282, 5.619, -10.874], [1.671, 0.946, -10.181], [3.336, 9.473, -10.004], [3.215, 3.713, -10.194], [4.852, 2.754, -10.706], [1.493, 6.528, -10.25], [4.677, 6.528, -10.137], [5.028, 0.896, -10.127], [0.132, 9.375, -10.006], [6.34, 3.804, -10.019], [3.264, 9.384, -8.058], [1.637, 0.922, -8.189], [0.052, 9.358, -8.058], [1.576, 6.532, -8.237], [4.907, 0.911, -8.151], [3.224, 3.736, -8.185], [4.799, 6.527, -8.159], [6.428, 3.764, -8.067], [4.814, 2.788, -7.51], [6.443, 5.647, -7.512], [0.042, 11.233, -7.474], [3.178, 5.594, -7.542], [4.889, 8.399, -7.504], [1.667, 8.372, -7.502], [1.598, 2.805, -7.551], [3.26, 11.264, -7.491], [-0.012, 5.623, -5.535], [1.634, 8.398, -5.528], [0.014, 0.008, -5.508], [1.614, 2.808, -5.562], [3.217, 5.606, -5.56], [4.866, 8.407, -5.527], [3.245, 0.018, -5.522], [4.841, 2.804, -5.532], [4.835, 6.536, -4.907], [6.49, 9.345, -4.906], [4.869, 0.939, -4.895], [6.471, 3.742, -4.919], [1.611, 6.536, -4.898], [3.247, 9.356, -4.909], [1.629, 0.952, -4.897], [3.225, 3.742, -4.909], [4.858, 6.545, -2.929], [6.478, 9.35, -2.929], [4.858, 0.935, -2.929], [6.478, 3.74, -2.929], [1.619, 6.545, -2.929], [3.239, 9.35, -2.929], [1.619, 0.935, -2.929], [3.239, 3.74, -2.929], [0.0, 5.61, -2.296], [1.619, 8.415, -2.296], [0.0, 0.0, -2.296], [1.619, 2.805, -2.296], [3.239, 5.61, -2.296], [4.858, 8.415, -2.296], [3.239, 0.0, -2.296], [4.858, 2.805, -2.296], [0.0, 5.61, -0.316], [1.619, 8.415, -0.316], [0.0, 0.0, -0.316], [1.619, 2.805, -0.316], [3.239, 5.61, -0.316], [4.858, 8.415, -0.316], [3.239, 0.0, -0.316], [4.858, 2.805, -0.316], [4.858, 6.545, 0.316], [6.478, 9.35, 0.316], [4.858, 0.935, 0.316], [6.478, 3.74, 0.316], [1.619, 6.545, 0.316], [3.239, 9.35, 0.316], [1.619, 0.935, 0.316], [3.239, 3.74, 0.316], [4.858, 6.545, 2.296], [6.478, 9.35, 2.296], [4.858, 0.935, 2.296], [6.478, 3.74, 2.296], [1.619, 6.545, 2.296], [3.239, 9.35, 2.296], [1.619, 0.935, 2.296], [3.239, 3.74, 2.296], [0.0, 5.61, 2.929], [1.619, 8.415, 2.929], [0.0, 0.0, 2.929], [1.619, 2.805, 2.929], [3.239, 5.61, 2.929], [4.858, 8.415, 2.929], [3.239, 0.0, 2.929], [4.858, 2.805, 2.929], [-0.038, 5.618, 4.893], [1.606, 8.42, 4.916], [0.029, 0.008, 4.892], [1.646, 2.801, 4.903], [3.212, 5.622, 4.894], [4.831, 8.411, 4.933], [3.267, -0.018, 4.902], [4.88, 2.797, 4.903], [4.827, 6.522, 5.544], [6.464, 9.369, 5.496], [4.882, 0.931, 5.548], [6.502, 3.742, 5.523], [1.586, 6.531, 5.544], [3.211, 9.356, 5.549], [1.651, 0.935, 5.538], [3.265, 3.748, 5.526], [0.062, 3.775, 7.476], [3.313, 3.793, 7.479], [1.503, 6.518, 7.504], [1.722, 0.88, 7.499], [4.942, 0.878, 7.513], [6.37, 9.387, 7.478], [4.759, 6.582, 7.544], [3.235, 9.318, 7.572], [4.838, 8.409, 8.016], [1.538, 8.41, 8.051], [1.691, 2.804, 8.061], [4.921, 2.798, 8.084], [6.361, 5.588, 8.228], [3.332, 11.212, 8.223], [0.106, 0.016, 8.217], [3.126, 5.611, 8.226], [1.145, 8.378, 9.913], [1.92, 2.733, 9.95], [5.144, 2.719, 9.978], [6.1, 5.727, 10.186], [2.916, 5.784, 10.174], [3.509, 11.166, 10.208], [0.274, 0.061, 10.216], [0.292, 3.769, 10.672], [3.516, 3.764, 10.674], [6.106, 9.454, 10.682], [2.635, 9.463, 10.747], [1.91, 0.99, 10.787], [5.103, 0.958, 10.796], [1.241, 6.615, 10.784], [4.505, 6.377, 11.05], [5.817, 8.898, 12.184], [2.586, 8.896, 12.262], [0.473, 3.265, 12.294], [3.709, 3.271, 12.29], [4.177, 7.205, 12.86], [5.382, 1.624, 12.936], [2.147, 1.626, 12.94], [0.908, 7.256, 12.939], [5.609, 10.453, 13.705], [0.666, 4.885, 13.716], [2.382, 10.468, 13.737], [3.882, 4.854, 13.774], [5.702, 7.412, 14.672], [0.584, 1.786, 14.686], [2.46, 7.417, 14.68], [3.822, 1.787, 14.69], [4.017, 9.231, 15.273], [0.772, 9.244, 15.289], [5.511, 3.628, 15.286], [2.264, 3.633, 15.289], [0.704, 0.353, 16.29], [3.945, 0.347, 16.291], [2.34, 5.965, 16.285], [5.574, 5.965, 16.28], [0.677, 3.418, 17.16], [3.92, 3.413, 17.154], [2.361, 9.018, 17.16], [5.605, 9.017, 17.156], [0.733, 7.191, 17.774], [3.973, 7.191, 17.774], [2.308, 1.583, 17.773], [5.549, 1.584, 17.777], [0.707, 4.873, 18.758], [3.95, 4.868, 18.754], [2.336, 10.484, 18.754], [5.57, 10.482, 18.75], [0.708, 1.852, 19.654], [3.945, 1.848, 19.653], [2.34, 7.471, 19.65], [5.575, 7.465, 19.659], [0.71, 9.278, 20.246], [3.954, 9.278, 20.247], [2.326, 3.662, 20.241], [5.568, 3.667, 20.255], [0.7, 0.401, 21.249], [3.945, 0.397, 21.248], [2.326, 6.006, 21.232], [5.557, 6.003, 21.25], [0.725, 3.395, 22.144], [3.943, 3.391, 22.124], [2.322, 9.002, 22.129], [5.569, 9.028, 22.15], [0.73, 7.194, 22.741], [3.949, 7.2, 22.758], [2.323, 1.58, 22.767], [5.568, 1.607, 22.765], [0.781, 4.901, 23.677], [3.945, 4.869, 23.65], [2.266, 10.484, 23.666], [5.509, 10.552, 23.679]]}}, {"contact_face": "(110)", "contact_strains_percent": [-2.6, -3.4], "area_angstrom2": 54.5, "formula": "O54P32W14Zn54", "electron_barrier_eV": 0.73, "hole_barrier_eV": 1.77, "interface_energy_J_per_m2": 1.5, "rough_electron_barrier_at_the_opposite_face_eV": 0.2, "k_mesh": [6, 4, 1], "largest_force_eV_per_angstrom": 0.011, "relaxation_settled": true, "thickest_mixed_layer_angstrom": 0.0, "contact_atoms": 46, "contact_atoms_over_3.6_angstrom_from_the_semiconductors": 31, "structure_from_the_learned_potential": {"lattice_angstrom": [[4.858, 2.805, 0.0], [-4.858, 8.415, 0.0], [0.31, -5.262, 36.561]], "species": ["P", "P", "W", "W", "W", "W", "P", "P", "P", "P", "P", "P", "P", "P", "Zn", "Zn", "Zn", "Zn", "Zn", "Zn", "O", "O", "O", "O", "O", "O", "Zn", "Zn", "Zn", "Zn", "Zn", "Zn", "O", "O", "O", "O", "O", "O", "Zn", "Zn", "Zn", "Zn", "Zn", "Zn", "O", "O", "O", "O", "O", "O", "Zn", "Zn", "Zn", "Zn", "Zn", "Zn", "O", "O", "O", "O", "O", "O", "Zn", "Zn", "Zn", "Zn", "Zn", "Zn", "O", "O", "O", "O", "O", "O", "Zn", "Zn", "Zn", "Zn", "Zn", "Zn", "O", "O", "O", "O", "O", "O", "Zn", "Zn", "Zn", "Zn", "Zn", "Zn", "O", "O", "O", "O", "O", "O", "Zn", "Zn", "Zn", "Zn", "Zn", "Zn", "O", "O", "O", "O", "O", "O", "Zn", "Zn", "Zn", "Zn", "Zn", "Zn", "O", "O", "O", "O", "O", "O", "W", "W", "P", "P", "P", "P", "P", "P", "P", "P", "W", "W", "W", "W", "P", "P", "P", "P", "P", "P", "P", "P", "W", "W", "W", "W", "P", "P", "P", "P", "P", "P"], "cartesian_positions_angstrom": [[1.384, 2.26, -15.979], [-1.016, 6.468, -15.912], [-3.377, 6.295, -15.39], [-0.922, 2.038, -15.226], [-1.459, 10.24, -14.724], [1.123, 6.074, -14.717], [-2.843, 8.294, -14.102], [0.215, 3.819, -14.006], [0.011, 0.45, -13.39], [-2.815, 5.215, -13.309], [2.688, 5.102, -13.094], [-1.085, 8.53, -13.002], [1.977, 3.015, -12.979], [-0.566, 5.491, -12.939], [1.621, 8.416, -10.888], [0.008, 0.076, -10.871], [3.212, 5.6, -10.78], [-1.582, 8.46, -10.692], [1.624, 2.783, -10.671], [-0.033, 5.589, -10.651], [0.072, 9.431, -10.165], [1.595, 6.559, -10.126], [-3.234, 9.33, -10.096], [-1.665, 6.573, -10.105], [-0.027, 3.694, -10.084], [3.263, 3.743, -10.079], [0.032, 9.379, -8.166], [1.616, 6.56, -8.129], [-3.235, 9.344, -8.104], [3.255, 3.743, -8.1], [-1.636, 6.556, -8.118], [-0.011, 3.728, -8.088], [-0.006, 5.614, -7.532], [-1.588, 8.436, -7.537], [1.624, 2.807, -7.514], [1.616, 8.421, -7.511], [3.22, 5.614, -7.502], [-4.847, 8.419, -7.497], [-3.24, 5.614, -5.524], [-1.609, 8.42, -5.54], [-1.626, 2.808, -5.514], [-0.003, 5.615, -5.535], [0.004, -0.0, -5.513], [1.621, 2.806, -5.521], [0.002, 9.351, -4.909], [1.629, 0.936, -4.915], [1.613, 6.549, -4.913], [-1.619, 6.552, -4.918], [3.241, 3.742, -4.912], [0.0, 3.745, -4.917], [0.0, 9.35, -2.929], [1.619, 0.935, -2.929], [1.619, 6.545, -2.929], [-1.619, 6.545, -2.929], [3.239, 3.74, -2.929], [0.0, 3.74, -2.929], [-3.239, 5.61, -2.296], [-1.619, 8.415, -2.296], [-1.619, 2.805, -2.296], [0.0, 5.61, -2.296], [0.0, 0.0, -2.296], [1.619, 2.805, -2.296], [-3.239, 5.61, -0.316], [-1.619, 8.415, -0.316], [-1.619, 2.805, -0.316], [0.0, 5.61, -0.316], [0.0, 0.0, -0.316], [1.619, 2.805, -0.316], [0.0, 9.35, 0.316], [1.619, 0.935, 0.316], [1.619, 6.545, 0.316], [-1.619, 6.545, 0.316], [3.239, 3.74, 0.316], [0.0, 3.74, 0.316], [0.0, 9.35, 2.296], [1.619, 0.935, 2.296], [1.619, 6.545, 2.296], [-1.619, 6.545, 2.296], [3.239, 3.74, 2.296], [0.0, 3.74, 2.296], [-3.239, 5.61, 2.929], [-1.619, 8.415, 2.929], [-1.619, 2.805, 2.929], [0.0, 5.61, 2.929], [0.0, 0.0, 2.929], [1.619, 2.805, 2.929], [-3.228, 5.586, 4.902], [-1.626, 8.392, 4.897], [-1.632, 2.824, 4.899], [0.005, 5.607, 4.923], [0.004, -0.003, 4.907], [1.595, 2.805, 4.895], [0.005, 9.332, 5.492], [1.629, 0.938, 5.513], [1.618, 6.541, 5.599], [-1.625, 6.53, 5.558], [3.226, 3.749, 5.482], [-0.016, 3.735, 5.566], [3.19, 3.757, 7.433], [0.001, 9.297, 7.449], [-1.639, 6.532, 7.54], [1.612, 6.533, 7.594], [-0.028, 3.709, 7.55], [-3.176, 9.379, 7.488], [-0.01, 11.218, 7.93], [1.627, 2.825, 8.137], [-0.017, 5.588, 8.152], [-1.595, 8.406, 8.134], [1.585, 8.416, 8.23], [3.217, 5.556, 8.249], [0.098, 0.092, 9.816], [-0.166, 5.493, 10.114], [1.616, 2.804, 10.15], [-1.632, 8.397, 10.155], [-3.272, 5.804, 10.194], [3.36, 5.409, 10.213], [1.615, 0.942, 10.507], [-0.004, 3.679, 10.682], [-1.606, 6.57, 10.705], [1.625, 6.554, 10.724], [-0.089, 9.567, 10.812], [3.357, 3.499, 10.93], [-0.759, 10.648, 12.453], [1.614, 6.466, 12.63], [-2.127, 8.895, 13.196], [0.284, 4.681, 13.226], [0.667, 1.078, 13.492], [-1.781, 5.34, 13.502], [0.71, 9.534, 13.961], [3.13, 5.312, 13.958], [2.741, 3.226, 14.241], [0.296, 7.466, 14.333], [0.38, 2.991, 14.976], [-2.046, 7.217, 15.022], [-0.047, 11.178, 15.616], [2.388, 6.958, 15.641], [1.033, 5.02, 16.254], [-1.399, 9.253, 16.264], [1.487, 1.508, 16.671], [-0.934, 5.716, 16.668], [-1.006, 2.857, 17.087], [-3.446, 7.078, 17.098], [3.444, 3.615, 17.497], [1.008, 7.831, 17.486], [1.095, 3.411, 18.162], [-1.33, 7.63, 18.161], [-1.771, 4.573, 18.714], [-4.186, 8.778, 18.732], [1.734, 5.461, 19.353], [-0.67, 9.641, 19.432], [2.221, 1.927, 19.776], [-0.234, 6.118, 19.81], [-0.343, 3.271, 20.235], [-2.727, 7.492, 20.226]]}, "structure_relaxed_in_r2scan": {"lattice_angstrom": [[4.858, 2.805, 0.0], [-4.858, 8.415, 0.0], [0.334, -5.202, 36.634]], "species": ["P", "P", "W", "W", "W", "W", "P", "P", "P", "P", "P", "P", "P", "P", "Zn", "Zn", "Zn", "Zn", "Zn", "Zn", "O", "O", "O", "O", "O", "O", "Zn", "Zn", "Zn", "Zn", "Zn", "Zn", "O", "O", "O", "O", "O", "O", "Zn", "Zn", "Zn", "Zn", "Zn", "Zn", "O", "O", "O", "O", "O", "O", "Zn", "Zn", "Zn", "Zn", "Zn", "Zn", "O", "O", "O", "O", "O", "O", "Zn", "Zn", "Zn", "Zn", "Zn", "Zn", "O", "O", "O", "O", "O", "O", "Zn", "Zn", "Zn", "Zn", "Zn", "Zn", "O", "O", "O", "O", "O", "O", "Zn", "Zn", "Zn", "Zn", "Zn", "Zn", "O", "O", "O", "O", "O", "O", "Zn", "Zn", "Zn", "Zn", "Zn", "Zn", "O", "O", "O", "O", "O", "O", "Zn", "Zn", "Zn", "Zn", "Zn", "Zn", "O", "O", "O", "O", "O", "O", "W", "W", "P", "P", "P", "P", "P", "P", "P", "P", "W", "W", "W", "W", "P", "P", "P", "P", "P", "P", "P", "P", "W", "W", "W", "W", "P", "P", "P", "P", "P", "P"], "cartesian_positions_angstrom": [[1.417, 2.232, -16.006], [-1.007, 6.431, -15.978], [-3.342, 6.198, -15.387], [-0.903, 2.021, -15.274], [-1.424, 10.19, -14.751], [1.178, 6.096, -14.76], [-2.86, 8.271, -14.128], [0.195, 3.858, -14.014], [0.036, 0.48, -13.395], [-2.812, 5.216, -13.281], [2.72, 5.069, -13.12], [-1.109, 8.507, -12.995], [1.93, 3.01, -13.01], [-0.528, 5.594, -12.973], [1.624, 8.399, -10.877], [-0.003, 0.068, -10.898], [3.215, 5.59, -10.821], [-1.594, 8.44, -10.68], [1.612, 2.778, -10.705], [-0.026, 5.594, -10.682], [0.068, 9.421, -10.173], [1.605, 6.543, -10.122], [-3.243, 9.328, -10.103], [-1.664, 6.559, -10.089], [-0.037, 3.696, -10.103], [3.253, 3.73, -10.094], [0.028, 9.376, -8.182], [1.618, 6.55, -8.139], [-3.245, 9.344, -8.12], [3.248, 3.739, -8.126], [-1.637, 6.547, -8.115], [-0.016, 3.725, -8.117], [-0.006, 5.606, -7.524], [-1.594, 8.434, -7.536], [1.618, 2.804, -7.515], [1.608, 8.414, -7.505], [3.223, 5.606, -7.498], [-4.855, 8.414, -7.495], [-3.241, 5.612, -5.527], [-1.61, 8.421, -5.548], [-1.623, 2.806, -5.521], [-0.0, 5.612, -5.538], [0.003, -0.0, -5.52], [1.621, 2.806, -5.532], [0.001, 9.351, -4.904], [1.628, 0.935, -4.912], [1.615, 6.547, -4.907], [-1.618, 6.551, -4.916], [3.239, 3.74, -4.906], [0.001, 3.742, -4.911], [0.0, 9.35, -2.929], [1.619, 0.935, -2.929], [1.619, 6.545, -2.929], [-1.619, 6.545, -2.929], [3.239, 3.74, -2.929], [0.0, 3.74, -2.929], [-3.239, 5.61, -2.296], [-1.619, 8.415, -2.296], [-1.619, 2.805, -2.296], [0.0, 5.61, -2.296], [0.0, 0.0, -2.296], [1.619, 2.805, -2.296], [-3.239, 5.61, -0.316], [-1.619, 8.415, -0.316], [-1.619, 2.805, -0.316], [0.0, 5.61, -0.316], [0.0, 0.0, -0.316], [1.619, 2.805, -0.316], [0.0, 9.35, 0.316], [1.619, 0.935, 0.316], [1.619, 6.545, 0.316], [-1.619, 6.545, 0.316], [3.239, 3.74, 0.316], [0.0, 3.74, 0.316], [0.0, 9.35, 2.296], [1.619, 0.935, 2.296], [1.619, 6.545, 2.296], [-1.619, 6.545, 2.296], [3.239, 3.74, 2.296], [0.0, 3.74, 2.296], [-3.239, 5.61, 2.929], [-1.619, 8.415, 2.929], [-1.619, 2.805, 2.929], [0.0, 5.61, 2.929], [0.0, 0.0, 2.929], [1.619, 2.805, 2.929], [-3.226, 5.588, 4.905], [-1.621, 8.396, 4.903], [-1.628, 2.827, 4.903], [0.007, 5.607, 4.932], [0.007, 0.001, 4.913], [1.598, 2.81, 4.902], [0.009, 9.334, 5.486], [1.633, 0.942, 5.508], [1.621, 6.542, 5.592], [-1.624, 6.532, 5.55], [3.229, 3.754, 5.477], [-0.015, 3.736, 5.567], [3.197, 3.762, 7.434], [0.003, 9.308, 7.45], [-1.644, 6.534, 7.54], [1.614, 6.536, 7.593], [-0.029, 3.708, 7.563], [-3.174, 9.386, 7.49], [-0.003, 11.226, 7.926], [1.633, 2.83, 8.125], [-0.018, 5.593, 8.133], [-1.593, 8.408, 8.115], [1.584, 8.416, 8.222], [3.212, 5.557, 8.252], [0.113, 0.096, 9.824], [-0.185, 5.498, 10.1], [1.629, 2.816, 10.153], [-1.62, 8.405, 10.144], [-3.293, 5.813, 10.2], [3.358, 5.408, 10.231], [1.633, 0.954, 10.513], [0.0, 3.686, 10.65], [-1.622, 6.574, 10.694], [1.589, 6.554, 10.736], [-0.101, 9.578, 10.796], [3.37, 3.492, 10.928], [-0.777, 10.638, 12.489], [1.62, 6.467, 12.623], [-2.11, 8.856, 13.236], [0.3, 4.679, 13.268], [0.67, 1.053, 13.495], [-1.784, 5.308, 13.525], [0.682, 9.502, 13.938], [3.097, 5.308, 13.979], [2.728, 3.222, 14.252], [0.3, 7.431, 14.355], [0.376, 2.989, 15.036], [-2.064, 7.205, 15.075], [-0.032, 11.162, 15.636], [2.403, 6.964, 15.678], [1.035, 5.033, 16.282], [-1.388, 9.244, 16.297], [1.499, 1.52, 16.656], [-0.924, 5.746, 16.69], [-1.02, 2.872, 17.123], [-3.448, 7.086, 17.14], [3.453, 3.628, 17.5], [1.022, 7.845, 17.527], [1.103, 3.408, 18.172], [-1.316, 7.632, 18.216], [-1.734, 4.583, 18.757], [-4.153, 8.788, 18.754], [1.752, 5.461, 19.402], [-0.648, 9.668, 19.458], [2.247, 1.973, 19.761], [-0.203, 6.144, 19.869], [-0.299, 3.3, 20.293], [-2.71, 7.524, 20.287]]}}], "notes_on_the_results": {"notes": ["at electron barriers under 0.37 eV the Fermi level is inside r²SCAN's own conduction band, whose electrons may hold the barrier up", "the search could add or remove atoms at the chemical potentials given, as if from a reservoir, and the interface energy includes what that gained; had the two crystals been their only source, with pure elements left over, the same cells would give 1.78 J/m², or less if those elements reacted in turn"]}, "run_times": ["structure search with the learned potential PET-MAD, 2 runs (154 to 218 atoms): 1,007 to 1,019 s each on 16 vCPUs (AMD EPYC).", "r²SCAN relaxation in our DFT code, 2 runs (154 to 218 atoms): 233 to 528 s each on 16 vCPUs (AMD EPYC).", "r²SCAN single point in our DFT code (218 atoms): 1,285 s on 16 vCPUs (AMD EPYC).", "r²SCAN single point in our DFT code (154 atoms): 228 s on 16 vCPUs (AMD EPYC)."]}